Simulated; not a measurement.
{"formula": "TiAl3", "space_group": "I4/mmm", "property": "surface energy and work function", "of": {"face": "(1 1 8)", "termination": "TiAl3, with TiAl3 at 2.29 Å beneath it as cut"}, "method": {"name": "r²SCAN on a slab", "program": "dft", "known_error": "In our r²SCAN tests, work functions were 0.2 eV too low on average and up to 0.7 (37 faces of 16 crystals), and five elements' mean surface energies within 21% of measurement; compounds' are untested."}, "notes": ["The surface stress is rough: in our test on one face of a metal, it went from 0.8 to 1.9 N/m with the mesh and the thickness.", "The cut breaks 22.0 Al–Al (2.72 to 2.88 Å) and 22.0 Ti–Al (2.72 to 2.92 Å) bonds per nm², for the two new faces together.", "The slab is bare and stoichiometric. A learned potential (PET-OMat) chose its cut and starting positions, from which r²SCAN relaxed it. A reconstruction may have been missed, and no other thickness was tried."], "values": {"surface_energy_J_per_m2": 1.55, "work_function_eV": 4.28, "tensile_surface_stress_averaged_over_directions_N_per_m": 1.9, "outer_atoms_move_out_from_slab_middle_A": {"Ti": -0.09, "Al": {"least": -0.06, "greatest": 0.29}}}, "structure": {"cell": {"a": 3.853, "c": 33.607}, "sites": [["Ti", "4e", 0, 0, 0.0583], ["Ti", "4e", 0, 0, 0.3136], ["Al", "4c", 0, 0.5, 0], ["Al", "4d", 0, 0.5, 0.25], ["Al", "4e", 0, 0, 0.1873], ["Al", "4e", 0, 0, 0.4377], ["Al", "8g", 0, 0.5, 0.1236]], "relaxed_in": "r²SCAN", "starting_structure": "a calculated one from the Materials Cloud three-dimensional crystals database, as copied in the data set Massive Atomic Diversity", "slab": {"atoms": 80, "thickness_A": 11.4, "surface_cell": {"a": 5.45, "b": 20.21, "gamma": 82.3}}}, "ground_state": {"method": "r²SCAN", "program": "dft", "energy_above_hull_meV_per_atom": 0, "magnetic_order": "none"}, "run_times": {"this_property": ["The learned potential PET-OMat, first guess at the structure, which DFT may not use (16 atoms): 10 s on 4 vCPUs (AMD EPYC).", "The learned potential PET-OMat, screening and relaxations of candidate slabs, 4 runs: from 31 s (at most 112 atoms, 1 face) to 1.9 min (at most 112 atoms, 12 faces) on 16 vCPUs, summing to 4.7 min.", "r²SCAN relaxation in a fixed cell, 6 runs (cell with vacuum): from 21 s (16 atoms, 100 k-points, 4 steps) to 24 min (96 atoms, 15 k-points, 5 steps) on 16 vCPUs, summing to 80 min.", "r²SCAN single point, 10 runs: from 13 s (16 atoms, 900 k-points) to 13 min (96 atoms, 32 k-points, cell with vacuum) on 16 vCPUs (AMD EPYC), summing to 40 min.", "r²SCAN single point (16 atoms, 225 k-points, cell with vacuum): 34 s on 4 vCPUs (AMD EPYC).", "Together these used 33 vCPU-hours.", "These runs were for 6 cuts of its faces together."]}}